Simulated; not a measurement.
{"molecule": "Ti(NH2)(NMe2)2", "what": "The cross section and rate for the ionisation of amidobis(dimethylamido)titanium by electrons, with its polarisability, in the gas", "formula": "C4H14N3Ti", "ligands": {"NH2": "amido", "NMe2": "dimethylamido"}, "about": "Each species is calculated as one molecule in vacuum, in its lowest form found. Molecules are chosen to fill series, and some have never been made.", "series": ["The ions of M(NH2)(NMe2)2, in the gas", "The ions of Ti(NMe2)2X, in the gas", "The ions of Ti(NH2)X2, in the gas", "The ions of Ti(NH2)ₙ(NMe2)2, in the gas", "The ions of Ti(NH2)₃₋ₙ(NMe2)ₙ, in the gas", "The ions of Ti(NH2)(NMe2)ₙ, in the gas"], "method": {"structure": "The lowest form found of the neutral, a doublet, from starts that the learned potential OrbMol-v2 proposed. It was relaxed in ωB97X-D3(BJ), in PySCF.", "cross_section": "The binary-encounter-Bethe (BEB) model of Kim and Rudd (Phys. Rev. A 50, 3954), a formula with no fitted constant, on the binding and kinetic energies of Hartree–Fock orbitals from PySCF 2.15.1. Those are in def2-TZVP. The level with the largest share (90%) of the orbital that ωB97X-D3(BJ)'s ion lacks is moved to ωB97M-V's vertical ionisation energy, as is any that lies above that, and the others keep Hartree–Fock's energies, which are often too deep. The rates depend strongly on those levels, so they're rougher than the peak. It's the total over all the ions that a collision gives, but leaves out excitation followed by autoionisation. Orbitals of like energies are listed together. Atoms beyond Ne have that basis uncontracted, and SBKJC core potentials, after Huo and Kim (Chem. Phys. Lett. 319, 576). Ionisation from those cores is left out.", "on_G₀W₀'s_levels": "The same sum, on ωB97X-D3(BJ)'s orbitals in that basis, with their binding energies from PySCF's G₀W₀ (density-fitted, by analytic continuation), and with no level moved. Each estimates a band of the photoelectron spectrum, without spin–orbit coupling, though beyond about 20 eV a real band often breaks up into satellites. Levels that DFT puts deeper than 40 eV only keep DFT's energies, and are marked so. A level's make-up is Löwdin's, in the free atoms' orbitals. Each spin has levels of its own, which only roughly stand for the ion's multiplets.", "dipole_and_polarisability": "ωB97M-V without its VV10 term, in PySCF, with all electrons in x2c-TZVPPall and diffuse functions. The polarisability is the electronic part alone, from the dipole in small static fields."}, "checks_against_measurements": ["On 1 measured peak cross section of a transition metal's compound, BEB on Hartree–Fock's levels is off by 0.30 Å² (2.0%), but that is too few to judge. BEB on G₀W₀'s levels is off by 9.7%.", "The rates, and the cross sections away from the peak, aren't checked.", "On 23 measured first photoelectron bands of transition metals' compounds (mostly closed shells), G₀W₀ is off by a mean of 0.25 eV (2.6%) and at most 0.7 eV, which passes the limit of 5% that was set beforehand. Their deeper levels aren't checked.", "On 16 measured polarisabilities (of hydrides, halides, three metallocenes and OsO4), ωB97M-V is off by a mean of 0.31 Å³ (3.6%), which passes the limit of 6% that was set beforehand, as do its trends. It had no case like this one, so this counts as unchecked."], "vertical_ionisation_energy_eV": {"ωB97M-V": 6.12, "PBE0-D3(BJ)": 5.94, "r²SCAN-D4": 5.72, "B2GP-PLYP-D3(BJ)": 5.64}, "Hartree–Fock_orbitals_[binding_eV,kinetic_eV,electrons]": [[9.0, 39.2, 1], [9.2, 40.6, 2], [9.4, 41.2, 1], [10.0, 80.3, 1, "moved to the ionisation energy"], [10.2, 38.2, 1], [10.4, 39.2, 1], [12.2, 45.1, 3], [12.6, 51.7, 1], [13.6, 35.1, 3], [13.8, 36.2, 1], [14.1, 41.0, 1], [14.2, 46.9, 1], [14.5, 27.3, 4], [16.0, 34.3, 4], [16.5, 26.2, 4], [16.5, 32.6, 2], [17.0, 30.3, 3], [17.2, 29.4, 1], [22.2, 40.2, 4], [25.6, 36.7, 4], [29.3, 50.3, 2], [31.7, 47.2, 4], [47.6, 66.4, 1], [49.1, 64.8, 2], [50.8, 65.5, 3], [79.0, 37.2, 1], [80.8, 37.2, 1], [305.9, 436.0, 8], [422.0, 601.9, 6]], "BEB_cross_section_Å²": {"8 eV": 0.197, "10 eV": 0.628, "12 eV": 1.56, "15 eV": 3.44, "20 eV": 7.92, "30 eV": 14.7, "50 eV": 20.5, "70 eV": 21.9, "100 eV": 21.5, "200 eV": 17.3, "500 eV": 10.3, "1000 eV": 6.25}, "its_peak": {"eV": 77, "Å²": 21.9}, "BEB_rate_coefficient_for_Maxwellian_electrons_m³_per_s": {"kT = 2 eV": {"value": 9.7e-16, "with_the_methods'_highest_and_lowest_ionisation_energies": [9.7e-16, 1.1e-15]}, "kT = 3 eV": {"value": 5.7e-15, "with_the_methods'_highest_and_lowest_ionisation_energies": [5.7e-15, 6.2e-15]}, "kT = 5 eV": {"value": 3.1e-14, "with_the_methods'_highest_and_lowest_ionisation_energies": [3.1e-14, 3.2e-14]}, "kT = 10 eV": {"value": 1.5e-13, "with_the_methods'_highest_and_lowest_ionisation_energies": [1.5e-13, 1.5e-13]}}, "on_G₀W₀'s_levels": {"G₀W₀_levels_[binding_eV,kinetic_eV,electrons,make-up]": [[6.3, 80.7, 1, "76% Ti 3d"], [8.2, 41.5, 2, "72% N 2p"], [8.4, 44.7, 2, "62% N 2p"], [9.2, 41.6, 2, "86% N 2p"], [11.0, 49.1, 3, "46% N 2p"], [11.1, 49.0, 1, "45% N 2p"], [12.4, 46.6, 2, "62% N 2p"], [12.8, 34.4, 2, "53% C 2p, 34% H 1s"], [13.1, 35.1, 2, "46% C 2p, 30% H 1s"], [13.7, 28.0, 4, "59% C 2p, 38% H 1s"], [14.9, 35.7, 4, "46% C 2p, 30% N 2p"], [15.3, 26.8, 4, "51% C 2p, 26% H 1s"], [15.3, 32.7, 2, "40% C 2p, 28% N 2p"], [15.7, 32.2, 2, "48% N 2p, 31% H 1s"], [15.8, 28.3, 2, "48% C 2p, 23% H 1s"], [19.7, 41.3, 4, "32% H 1s, 23% C 2p"], [22.7, 37.9, 4, "48% C 2s, 32% H 1s"], [25.3, 51.0, 2, "61% N 2s, 30% H 1s"], [26.9, 47.8, 4, "42% N 2s, 28% C 2s"], [41.8, 65.6, 1, "100% Ti 3p", "DFT's"], [43.1, 64.5, 5, "97% Ti 3p", "DFT's"], [68.1, 36.8, 2, "97% Ti 3s", "DFT's"], [280.0, 435.5, 8, "99% C 1s", "DFT's"], [391.1, 601.4, 6, "100% N 1s", "DFT's"]], "BEB_cross_section_Å²": {"8 eV": 0.163, "10 eV": 1.05, "12 eV": 2.32, "15 eV": 4.81, "20 eV": 10.2, "30 eV": 17.8, "50 eV": 23.8, "70 eV": 25.1, "100 eV": 24.4, "200 eV": 19.4, "500 eV": 11.4, "1000 eV": 6.94}, "its_peak": {"eV": 74, "Å²": 25.1}, "BEB_rate_coefficient_for_Maxwellian_electrons_m³_per_s": {"kT = 2 eV": 1.3e-15, "kT = 3 eV": 7.8e-15, "kT = 5 eV": 4.1e-14, "kT = 10 eV": 1.9e-13}, "agreement": "Its first level, at 6.32 eV, is 3% above ωB97M-V's vertical ionisation energy. Its peak is 15% above that on Hartree–Fock's levels, and its rate at kT = 3 eV is 37% above theirs."}, "in_ωB97M-V": {"dipole_moment_D": 0.14, "mean_polarisability_Å³": 18.3}, "atoms_in_ωB97X-D3(BJ)_Å": "Ti 0.000 0.000 0.000; N -0.563 1.480 -1.100; H 0.044 2.094 -1.629; H -1.517 1.781 -1.250; C -1.114 -1.948 2.017; N -1.314 -1.035 0.914; C -2.702 -0.922 0.512; H -0.053 -1.973 2.314; H -1.697 -1.643 2.909; H -1.418 -2.982 1.760; H -3.343 -0.550 1.336; H -3.115 -1.896 0.181; H -2.807 -0.220 -0.333; C 2.464 -1.619 0.639; N 1.858 -0.400 0.150; C 2.828 0.585 -0.283; H 1.692 -2.353 0.919; H 3.104 -2.093 -0.131; H 3.098 -1.437 1.530; H 2.322 1.497 -0.645; H 3.499 0.892 0.544; H 3.464 0.207 -1.108", "run_times": ["ωB97X-D3(BJ) relaxations of a neutral species, with its vibrations, and its single points in four functionals and with spin–orbit coupling, and its ions at that structure, its Hartree–Fock orbitals and its dipole in small fields, in PySCF (22 atoms): 2,347 s on 8 vCPUs (Intel Xeon).", "ωB97X-D3(BJ) single points of a neutral and its cation, with the neutral's Hartree–Fock orbitals and G0W0 levels, in PySCF (22 atoms): 497 s on 8 vCPUs (AMD EPYC)."]}